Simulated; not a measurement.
{"formula": "Ca3RhAu2", "space_group": "Pnma", "property": "relaxed structure and formation energy", "method": {"name": "r²SCAN", "program": "dft", "known_error": "On alloys and other crystals with few anions or none in our tests, it missed measured formation enthalpies by 0.05 eV per atom and volumes by 1.5% on average. Its competing phases and elements may have used any of our builds. Put on one zero, their energies agreed within 0.13 meV per atom in nine of ten, but about one magnetic run in fifty ended in another state."}, "notes": ["A learned potential took the relaxation's first steps, and DFT finished it. No distortion of lower symmetry was looked for, except any that an order of spins or orbitals brings, so the crystal may be unstable against one.", "The values with spin–orbit coupling rest on a further run, with no atom moved. All the others leave it out.", "The hull is built from a list of measured and predicted phases of these elements, in the same method. Most of those were relaxed by a learned potential and then loosely by DFT, which in a few left the potential's cell as it was.", "In our tests the cohesive energies of 22 transition metals missed by 0.4 eV per atom on average, and a compound carries its elements' errors in proportion.", "The states at the Fermi level are averaged over about 0.1 eV.", "A label such as Ca1 counts that element's sites, in the structure's order.", "The formation energy is relative to fcc Ca, fcc Rh and fcc Au.", "Our list of phases has no other structure of this formula, so none was compared."], "structure": {"cell": {"a": 11.842, "b": 4.317, "c": 11.608}, "sites": [["Ca", "4c", 0.0439, 0.25, 0.1272], ["Ca", "4c", 0.2315, 0.25, 0.7905], ["Ca", "4c", 0.3842, 0.25, 0.0517], ["Rh", "4c", 0.128, 0.25, 0.3725], ["Au", "4c", 0.3115, 0.25, 0.5031], ["Au", "4c", 0.4961, 0.25, 0.8076]], "relaxed_in": "r²SCAN", "before_relaxation": {"source": "a calculated one from the Alexandria database", "space_group": "Pnma", "cell": {"a": 11.907, "b": 4.402, "c": 11.559}, "sites": [["Ca", "4c", 0.044, 0.25, 0.1274], ["Ca", "4c", 0.2323, 0.25, 0.7908], ["Ca", "4c", 0.3845, 0.25, 0.0524], ["Rh", "4c", 0.128, 0.25, 0.3731], ["Au", "4c", 0.313, 0.25, 0.5055], ["Au", "4c", 0.4965, 0.25, 0.8065]]}}, "values": {"formation_energy_eV_per_atom": -0.67, "energy_above_hull_meV_per_atom": 38, "cohesive_energy_eV_per_atom": 3.76, "band_gap_eV": 0.0, "states_at_fermi_level_per_eV_per_atom": 0.5, "unenhanced_sommerfeld_coefficient_mJ_per_K2_per_mol_of_atoms": 1.18, "density_g_per_cm3": 6.91, "volume_Å3_per_atom": 24.73, "magnetic_order": "none", "formation_energy_with_spin_orbit_eV_per_atom": -0.678, "band_gap_with_spin_orbit_eV": 0.0, "states_at_fermi_level_with_spin_orbit_per_eV_per_atom": 0.48, "dimensions_of_bonding": 3, "is_polar": false, "nearest_neighbours_Å": {"Rh–Au": 2.65, "Ca–Rh": 2.89}, "neighbours": {"Ca1": "1 Rh at 3.02 Å, 5 Au (2 at 3.04, 2 at 3.11 and 1 at 3.14 Å) and 6 Ca (2 at 3.80, 2 at 3.91 and 2 at 4.03 Å)", "Ca2": "2 Rh at 2.89 Å, 5 Au at 3.01 to 3.47 Å and 3 Ca (1 at 3.53 and 2 at 3.77 Å)", "Ca3": "3 Rh (2 at 3.00 and 1 at 3.02 Å), 5 Au (2 at 3.06, 1 at 3.13 and 2 at 3.22 Å) and 5 Ca (1 at 3.53, 2 at 3.69 and 2 at 3.77 Å)", "Rh": "3 Au (1 at 2.65 and 2 at 2.72 Å) and 6 Ca (2 at 2.89, 2 at 3.00 and 2 at 3.02 Å)", "Au1": "1 Rh at 2.65 Å and 8 Ca at 3.11 to 3.47 Å", "Au2": "2 Rh at 2.72 Å (105° apart) and 7 Ca at 3.01 to 3.14 Å"}, "lowest_mixture_of_other_formulas": [{"formula": "Ca5Au4", "space_group": "P2_1/c", "share_of_atoms": 0.75, "formation_energy_eV_per_atom": -0.795, "structure_is_from": "the Materials Project"}, {"formula": "CaRh2", "space_group": "P6_3/mmc", "share_of_atoms": 0.25, "formation_energy_eV_per_atom": -0.448, "structure_is_by_analogy": true}], "energy_above_that_mixture_meV_per_atom": 38}, "notes_on_the_results": {"notes": ["No lower state came from starting with parallel or opposed spins."]}, "run_times": {"relaxation_and_ground_state": ["The learned potential PET-MAD, first guess at the structure, which DFT may not use (24 atoms): 11 s on 4 vCPUs (Intel Xeon).", "r²SCAN single point (24 atoms, 20 k-points, spin-polarised): 83 s on 4 vCPUs (Intel Xeon).", "r²SCAN single point, 10 runs: from 15 s (24 atoms, 72 k-points, light settings) to 1.8 min (48 atoms, 36 k-points, spin-polarised, light settings) on 16 vCPUs (Intel Xeon), summing to 8.1 min.", "r²SCAN relaxation (24 atoms, 84 k-points, 4 steps): 55 s on 16 vCPUs (Intel Xeon).", "r²SCAN single point with band energies (24 atoms, 84 k-points, bands at 94 k-points): 86 s on 16 vCPUs (Intel Xeon).", "r²SCAN single point with density of states (24 atoms, 32 k-points, 256-point k-mesh for the density of states): 34 s on 16 vCPUs (Intel Xeon).", "r²SCAN+SOC single point with density of states (24 atoms, 32 k-points, 256-point k-mesh for the density of states): 2.2 min on 16 vCPUs (Intel Xeon).", "Together these used 3.6 vCPU-hours."]}}